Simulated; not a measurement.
{"material": "amorphous Mg₇₀Ga₂₀Zn₁₀", "nominal_atomic_percent": {"Ga": 20.0, "Mg": 70.0, "Zn": 10.0}, "how_its_cells_were_made": "The learned potential PET-MAD-S 1.6 cooled 6 melts of about 100 atoms (starting temperature 1000 to 1300 K) at 11 to 14 K/ps, with its pressure corrected to DFT's, to 45% of their starting temperature, and then to 300 K in a few ps. VASP, in r²SCAN at one k-point, without spin, then relaxed each glass's atoms and volume at 0 K. So fast a quench leaves more disorder than a real glass has, and the composition may really crystallise or unmix.", "cell": "Number 5 of 6. One cell's values scatter about the glass's.", "atoms_in_the_cell": {"Ga": 20, "Mg": 70, "Zn": 10}, "structure": {"method": "A learned potential's quench, relaxed in r²SCAN by VASP.", "cubic_cell_side_angstrom": 12.669, "positions_angstrom": {"Ga": [[10.14, 5.14, 9.66], [9.89, 10.52, 11.26], [5.33, 0.59, 0.37], [0.68, 7.35, 11.93], [8.13, 2.39, 3.36], [2.12, 6.87, 3.78], [2.43, 3.23, 1.73], [5.7, 8.43, 10.87], [3.58, 9.59, 9.4], [10.71, 0.08, 6.97], [12.67, 2.2, 10.65], [6.9, 6.2, 6.75], [11.32, 9.18, 3.09], [11.81, 1.76, 3.54], [6.81, 9.26, 1.9], [7.05, 0.61, 5.03], [1.57, 11.12, 0.43], [2.95, 5.24, 8.43], [12.07, 7.84, 7.53], [6.8, 4.14, 11.06]], "Mg": [[11.82, 12.42, 11.81], [1.0, 9.17, 5.01], [3.45, 12.26, 8.78], [3.21, 8.66, 12.13], [9.35, 7.59, 7.41], [1.06, 10.31, 10.51], [2.52, 2.47, 8.84], [5.07, 1.72, 10.55], [12.0, 6.69, 1.69], [9.66, 12.41, 4.26], [1.98, 1.71, 3.99], [7.82, 12.35, 11.9], [0.34, 4.72, 9.16], [6.57, 7.33, 4.11], [11.8, 9.48, 0.29], [1.57, 8.94, 2.05], [3.38, 3.47, 6.09], [5.29, 10.61, 7.22], [11.48, 7.01, 4.68], [9.97, 2.62, 5.44], [0.36, 0.13, 8.57], [4.38, 7.68, 2.2], [5.22, 2.12, 2.9], [5.04, 11.18, 11.18], [4.4, 12.48, 4.64], [11.95, 4.81, 12.0], [6.27, 6.59, 0.24], [11.0, 10.26, 8.76], [4.78, 3.75, 0.38], [9.91, 2.52, 11.46], [10.29, 4.0, 2.17], [7.71, 9.8, 9.44], [0.08, 2.13, 0.88], [12.34, 11.83, 2.38], [9.03, 5.44, 12.35], [2.16, 3.66, 11.56], [4.0, 4.8, 3.36], [4.28, 5.86, 10.79], [7.49, 2.44, 0.54], [6.39, 3.7, 5.35], [9.47, 12.67, 9.5], [7.55, 6.52, 9.78], [8.4, 4.16, 7.74], [8.23, 8.65, 12.2], [9.03, 7.28, 2.18], [0.31, 2.64, 6.32], [4.03, 9.32, 4.6], [10.81, 2.5, 8.53], [9.92, 0.92, 1.46], [2.28, 5.9, 0.96], [5.41, 1.4, 7.25], [9.34, 10.54, 1.71], [7.03, 4.76, 2.48], [8.89, 5.46, 4.81], [6.88, 10.5, 4.39], [4.23, 6.43, 5.81], [5.48, 4.25, 8.42], [1.65, 7.51, 9.32], [7.11, 12.45, 2.26], [11.15, 5.07, 6.85], [2.9, 0.57, 1.55], [0.52, 4.42, 3.61], [10.94, 7.67, 10.42], [10.92, 9.99, 5.82], [0.24, 12.34, 5.37], [4.43, 10.74, 1.71], [1.31, 6.06, 6.36], [8.31, 11.25, 6.9], [5.07, 7.51, 8.36], [2.22, 0.54, 11.31]], "Zn": [[6.64, 12.41, 9.1], [7.11, 8.75, 6.46], [7.64, 2.15, 9.58], [8.26, 1.36, 7.25], [2.47, 0.93, 6.56], [2.21, 11.34, 3.48], [2.98, 8.66, 7.04], [0.86, 10.01, 7.76], [8.97, 8.66, 4.54], [2.61, 11.11, 6.27]]}}, "density": {"method": "The volume that VASP's r²SCAN gave after the learned potential's quench.", "known_error": "Against 31 measured amorphous metals it was 3% high on average, and its root-mean-square error in a change was 9%.", "g_per_cm3": 3.06}, "resistivity": {"method": "Calculated by the Kubo–Greenwood formula, in r²SCAN without spin, by our plane-wave PAW DFT code, at 500 eV on a shifted 3×3×3 mesh. The formula's delta function is broadened to a half-width of 0.1 eV at 1/e of its height. The conductivity is averaged over the axes. The structure is VASP's relaxed one, with no thermal motion, so the temperature enters only by the Fermi function. Spin–orbit coupling, localisation beyond the cell, and a real sample's impurities, voids and surfaces are left out.", "known_error": "It narrowly missed our bar on 93 measured amorphous metals with under 40% of Mn, Fe and Co. It was about 10% low on average, and the root-mean-square error of the logarithm was 26% (32% among films), against 53% for one constant. By a split made afterwards, the 71 that are based on transition metals give 21% against 28%, with 83% of clearly different pairs in the right order, where our bar is 85%. All ten that measure over 300 µΩ cm came out at 0.4 to 0.7 of that. Only one of the 93 held nitrogen, and none was a boride or phosphide of an early transition metal.", "cautions": ["Some of these results are doubtful; see the notes after them."], "at_300_k_microohm_cm": 69.7, "at_other_broadenings_microohm_cm": {"0.05 eV": 79.8, "0.2 eV": 70.4, "0.4 eV": 75.3}, "notes_on_the_results": {"cautions": ["Among the 16 checked alloys that were calculated at under 100 µΩ cm, one constant did nearly as well as this method (27% against 24%), and so good a conductor can need a larger cell."]}}, "density_of_states": {"method": "Our sums over the same levels, in r²SCAN without spin, by our plane-wave PAW DFT code, each broadened by exp(−x²/s²) with s = 0.15 eV, and counting both spins.", "known_error": "It wasn't checked against measurements. A measured Sommerfeld coefficient is larger than the bare one, by the electrons' coupling to vibrations and spins.", "at_the_fermi_level_per_ev_and_atom": 0.34}, "run_times": ["r²SCAN ground state and Kubo–Greenwood sums in our DFT code (100 atoms): 219 s on 16 vCPUs (AMD EPYC)."]}